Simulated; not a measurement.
{"material": "amorphous SiO₂/largely crystalline HfO₂ with an oxide layer of 50% Ba and 50% Ca", "family": "dipole layers between amorphous silica and largely crystalline hafnia", "design": {"dopant": "Ca", "codopant": "Ba", "share": 50}, "added_cations_1e14_per_cm2": {"Ba": 3.63, "Ca": 3.63}, "method": "Learned potentials made this structure. NEP89 quenched the two films, and PET-MAD relaxed them, and then, with every mass set to 25 u, melted the middle of the stack at 5000 K, held it at 3200 K for 4.5 ps, cooled it to 1400 K in 9 ps and then to 100 K, and relaxed it. r²SCAN at 500 eV (PAW, Γ point, dipole correction) then relaxed it for up to 12 steps, towards 0.12 eV/Å. Atoms tagged 0 stayed where the potentials put them, and those tagged 2 moved as one body. The undoped stacks' and crystalline oxides' values were calculated beforehand in the DFT code, with the same PAW files. A threshold shift is the vacuum step of a blank, which is the same stack with a layer of HfO₂, less this stack's.", "check_against_measurements": "This method missed its check: for six elements, differences between mean shifts were 0.32 V off, where 0.25 was allowed and predicting no change gives 0.44. That supports a large change's direction, and not its size. The other quantities are unchecked. No measured shift was compared for Ba. No measured shift was compared for Ca.", "limits": "There is no silicon channel, gate metal or fixed charge, and the layer was put at the interface by hand. The potentials have no explicit long-range electrostatics. PET-MAD's energies favour large dipoles more than r²SCAN's do, so it probably exaggerates differences between layers. The slab's free faces can set its gap. The melt's height is fixed by an assumed volume for each oxide, which the added thickness mostly repeats.", "note": "This is one small glass. Its step scatters from glass to glass by 0.6 to 1.2 V, depending on the layer, so only the mean of many is a prediction. A state's shares are as the DFT code divides it among the atoms, and another division would give other shares.", "zero_of_the_shifts": "The blank only adds HfO₂ to HfO₂, which should shift nothing, yet its vacuum step lies 0.26 ± 0.05 V from that of the stack with no layer, for an unknown cause. So the zero of these shifts is unsure by about that much, and those from the blank were mostly more negative than the measured ones.", "threshold_shift_of_all_cells_V": {"mean": -1.093, "standard_error": 0.077, "cells": 128, "mean_from_the_stack_with_no_layer": -0.828}, "r2SCAN": {"vacuum_step_hafnia_less_silica_eV": -2.323, "slab_gap_eV": 2.92, "highest_filled_state_shares": {"O": 0.93, "Si": 0.06, "Hf": 0.0, "Ba": 0.01, "Ca": 0.0}, "lowest_empty_state_shares": {"O": 0.39, "Si": 0.0, "Hf": 0.61, "Ba": 0.0, "Ca": 0.0}, "threshold_shift_V": 0.752, "largest_force_left_eV_per_angstrom": 0.025, "dopants": {"Ba": {"effective_coordination_number": 4.75, "oxygen_bond_angstrom": 2.684, "share_of_its_oxygens_on_Si": 0.93, "share_of_its_oxygens_on_Hf": 0.13}, "Ca": {"effective_coordination_number": 4.75, "oxygen_bond_angstrom": 2.366, "share_of_its_oxygens_on_Si": 0.5, "share_of_its_oxygens_on_Hf": 0.62}}, "Si_O_Si_bridges": 42, "oxygens_on_one_Si": 13, "O_O_bonds": 0}, "structure_from_the_learned_potentials": {"cell_angstrom": [10.5, 10.5, 29.0], "elements": "O Si Si O O Si Si O O Si O O O O O O Si Si O O O O O Si O O O O O Si O O Si Si Si O O O O O Si O Si O O Si O Si O O O O O O Si Si Si O Si O Si O O O O O Si Si Si O O O O O O O Hf O O Hf Hf O Hf O Hf O O Hf O O O Hf O O Hf O Hf O O Hf O O O O Hf O O O Hf Hf O O O Hf O Hf O Hf O O O Hf O Hf O Hf O O O Hf O O Hf O O Hf O Hf O O O Hf O O Ba Ca O O Ca Ba O O Ca O O Ba Ba Ca O O", "tags": "0111011010010010000011001111000001011000110100110100011000110100110110001221211212112121121222211112112222122112222121112112211212111221221121221111111111111111", "positions_angstrom": [[3.617, 1.126, 7.318], [1.242, 9.843, 13.461], [7.697, 2.867, 10.63], [8.14, 1.351, 10.191], [2.63, 7.328, 5.492], [8.873, 2.754, 13.263], [0.598, 1.511, 11.612], [6.095, 4.151, 5.729], [3.444, 9.892, 16.375], [1.507, 3.139, 6.114], [9.418, 0.23, 5.946], [1.835, 8.065, 9.993], [2.141, 4.634, 5.876], [0.182, 6.115, 5.938], [6.119, 2.924, 10.125], [10.441, 2.784, 5.782], [6.279, 2.517, 5.919], [1.749, 6.162, 6.268], [7.219, 9.412, 6.797], [8.988, 1.961, 7.868], [4.75, 4.533, 14.984], [0.492, 8.731, 14.332], [2.459, 2.173, 5.218], [8.832, 9.543, 6.898], [3.74, 1.996, 15.715], [4.145, 8.423, 10.924], [2.059, 0.371, 14.458], [2.369, 9.241, 12.44], [9.32, 8.074, 6.502], [2.61, 7.685, 8.587], [4.846, 8.746, 6.258], [6.202, 2.205, 7.518], [6.778, 5.261, 6.719], [6.941, 6.699, 11.625], [9.443, 6.507, 6.874], [0.172, 1.161, 10.03], [0.241, 5.312, 10.592], [1.699, 2.822, 7.709], [9.465, 6.393, 8.505], [7.808, 2.2, 5.467], [2.656, 7.996, 11.414], [7.56, 3.041, 12.262], [3.26, 8.761, 6.035], [8.572, 4.0, 9.867], [5.09, 1.649, 5.202], [9.194, 1.832, 6.244], [3.077, 1.691, 9.791], [3.571, 0.47, 15.143], [9.324, 9.931, 8.397], [8.39, 6.355, 10.899], [3.969, 6.852, 8.901], [2.619, 8.9, 7.513], [6.53, 4.688, 8.219], [2.461, 6.648, 12.263], [4.701, 3.302, 16.02], [3.077, 2.262, 8.345], [6.088, 8.315, 7.165], [6.265, 6.781, 6.674], [9.328, 5.478, 9.88], [0.235, 0.164, 12.505], [3.602, 1.123, 5.688], [3.984, 3.823, 17.405], [8.343, 5.433, 6.374], [1.749, 6.509, 7.875], [5.668, 6.038, 10.721], [6.517, 8.186, 11.18], [5.746, 3.326, 8.596], [9.329, 0.936, 9.125], [5.256, 7.54, 10.033], [5.972, 8.356, 8.797], [3.092, 10.142, 5.185], [4.138, 3.494, 8.446], [8.617, 1.484, 14.201], [0.133, 8.007, 21.792], [0.182, 9.758, 23.746], [8.933, 2.88, 16.708], [1.547, 9.756, 22.272], [6.396, 4.628, 17.962], [6.388, 0.789, 17.932], [6.796, 2.75, 22.29], [0.459, 7.978, 19.644], [5.385, 1.005, 21.802], [7.459, 2.79, 18.012], [3.491, 1.28, 18.664], [9.388, 4.501, 23.382], [1.288, 8.358, 17.846], [8.24, 9.754, 23.812], [0.014, 4.715, 19.683], [1.164, 2.909, 16.122], [7.908, 4.5, 22.003], [1.051, 0.881, 17.944], [6.796, 6.251, 22.29], [2.983, 9.755, 23.806], [8.242, 6.254, 23.812], [1.547, 2.756, 22.269], [6.929, 7.972, 18.212], [5.457, 7.875, 19.686], [3.148, 3.707, 19.667], [8.674, 1.306, 18.965], [6.799, 9.752, 22.285], [1.453, 9.818, 20.131], [6.578, 9.8, 20.161], [5.426, 2.75, 23.762], [5.381, 4.499, 21.804], [1.546, 6.257, 22.272], [2.662, 8.007, 21.988], [8.658, 4.21, 19.1], [7.911, 8.002, 21.998], [9.386, 8.003, 23.382], [4.848, 4.569, 19.432], [6.656, 6.21, 20.189], [5.382, 7.996, 21.803], [8.241, 2.75, 23.815], [9.388, 1.003, 23.381], [5.427, 6.248, 23.762], [2.59, 9.94, 18.168], [0.131, 4.505, 21.79], [5.213, 0.853, 19.615], [8.629, 9.874, 16.542], [9.199, 4.084, 14.182], [0.183, 2.756, 23.747], [2.21, 2.88, 18.046], [6.115, 2.703, 19.857], [4.129, 4.504, 23.384], [5.426, 9.752, 23.753], [10.316, 4.347, 16.098], [1.344, 6.245, 20.219], [2.665, 1.004, 21.986], [9.494, 9.435, 19.457], [4.13, 8.003, 23.384], [4.273, 6.451, 19.087], [9.571, 6.624, 19.131], [10.464, 0.849, 19.675], [2.66, 4.508, 21.988], [0.182, 6.254, 23.748], [7.87, 9.874, 18.361], [0.136, 1.01, 21.79], [4.131, 1.003, 23.382], [0.879, 4.581, 17.934], [0.785, 2.732, 19.907], [7.913, 1.002, 21.995], [7.797, 6.027, 18.369], [2.984, 2.755, 23.798], [2.984, 6.257, 23.803], [4.398, 0.599, 11.531], [7.074, 4.92, 14.893], [10.023, 2.63, 12.138], [7.149, 6.311, 13.164], [10.248, 1.091, 15.877], [2.579, 4.394, 10.707], [8.641, 5.895, 16.52], [2.028, 2.08, 11.975], [6.854, 0.669, 15.305], [4.176, 9.416, 19.298], [6.255, 2.761, 16.151], [3.124, 6.534, 14.912], [10.161, 6.409, 12.878], [10.157, 7.807, 16.216], [4.845, 0.178, 14.22], [0.729, 5.941, 15.288]]}, "structure_after_r2SCAN": {"cell_angstrom": [10.5, 10.5, 29.0], "elements": "O Si Si O O Si Si O O Si O O O O O O Si Si O O O O O Si O O O O O Si O O Si Si Si O O O O O Si O Si O O Si O Si O O O O O O Si Si Si O Si O Si O O O O O Si Si Si O O O O O O O Hf O O Hf Hf O Hf O Hf O O Hf O O O Hf O O Hf O Hf O O Hf O O O O Hf O O O Hf Hf O O O Hf O Hf O Hf O O O Hf O Hf O Hf O O O Hf O O Hf O O Hf O Hf O O O Hf O O Ba Ca O O Ca Ba O O Ca O O Ba Ba Ca O O", "tags": "0111011010010010000011001111000001011000110100110100011000110100110110001221211212112121121222211112112222122112222121112112211212111221221121221111111111111111", "positions_angstrom": [[3.617, 1.126, 7.318], [1.148, 9.925, 13.364], [7.695, 2.862, 10.582], [8.145, 1.336, 10.192], [2.63, 7.328, 5.492], [8.811, 2.834, 13.172], [0.565, 1.589, 11.542], [6.095, 4.151, 5.729], [3.279, 10.053, 16.292], [1.507, 3.139, 6.114], [9.418, 0.23, 5.946], [1.82, 8.076, 9.981], [2.141, 4.634, 5.876], [0.182, 6.115, 5.938], [6.114, 2.896, 10.107], [10.441, 2.784, 5.782], [6.279, 2.517, 5.919], [1.749, 6.162, 6.268], [7.219, 9.412, 6.797], [8.988, 1.961, 7.868], [4.552, 4.655, 14.766], [0.38, 8.833, 14.24], [2.459, 2.173, 5.218], [8.832, 9.543, 6.898], [3.539, 2.14, 15.562], [4.119, 8.438, 10.924], [1.918, 0.478, 14.358], [2.308, 9.303, 12.391], [9.32, 8.074, 6.502], [2.61, 7.685, 8.587], [4.846, 8.746, 6.258], [6.202, 2.205, 7.518], [6.778, 5.261, 6.719], [6.911, 6.72, 11.583], [9.443, 6.507, 6.874], [0.184, 1.223, 9.965], [0.212, 5.319, 10.594], [1.699, 2.822, 7.709], [9.465, 6.393, 8.505], [7.808, 2.2, 5.467], [2.624, 8.033, 11.406], [7.497, 3.107, 12.198], [3.26, 8.761, 6.035], [8.577, 3.974, 9.811], [5.09, 1.649, 5.202], [9.194, 1.832, 6.244], [3.062, 1.688, 9.789], [3.418, 0.6, 15.037], [9.324, 9.931, 8.397], [8.326, 6.321, 10.837], [3.969, 6.852, 8.901], [2.619, 8.9, 7.513], [6.53, 4.688, 8.219], [2.415, 6.708, 12.281], [4.494, 3.449, 15.827], [3.077, 2.262, 8.345], [6.088, 8.315, 7.165], [6.265, 6.781, 6.674], [9.312, 5.457, 9.853], [0.154, 0.23, 12.395], [3.602, 1.123, 5.688], [3.769, 3.996, 17.204], [8.343, 5.433, 6.374], [1.749, 6.509, 7.875], [5.62, 6.059, 10.73], [6.497, 8.213, 11.16], [5.746, 3.326, 8.596], [9.328, 0.936, 9.107], [5.233, 7.556, 10.026], [5.972, 8.356, 8.797], [3.092, 10.142, 5.185], [4.138, 3.494, 8.446], [8.524, 1.577, 14.116], [-0.192, 8.207, 21.619], [-0.143, 9.958, 23.574], [8.723, 3.035, 16.584], [1.223, 9.956, 22.099], [6.161, 4.817, 17.741], [6.149, 0.97, 17.766], [6.472, 2.949, 22.117], [0.178, 8.182, 19.473], [5.06, 1.204, 21.629], [7.233, 2.977, 17.848], [3.245, 1.479, 18.513], [9.063, 4.7, 23.209], [1.026, 8.575, 17.692], [7.915, 9.954, 23.639], [-0.25, 4.912, 19.511], [0.977, 3.079, 15.965], [7.583, 4.699, 21.831], [0.811, 1.083, 17.798], [6.472, 6.45, 22.117], [2.658, 9.954, 23.633], [7.917, 6.454, 23.639], [1.222, 2.955, 22.096], [6.673, 8.167, 18.045], [5.189, 8.068, 19.499], [2.898, 3.958, 19.471], [8.41, 1.499, 18.836], [6.475, 9.951, 22.113], [1.183, 10.02, 19.97], [6.305, 9.988, 19.996], [5.102, 2.95, 23.59], [5.056, 4.699, 21.631], [1.221, 6.456, 22.099], [2.338, 8.207, 21.815], [8.386, 4.425, 18.952], [7.586, 8.201, 21.826], [9.062, 8.202, 23.209], [4.604, 4.78, 19.211], [6.356, 6.394, 20.008], [5.057, 8.195, 21.63], [7.916, 2.949, 23.642], [9.064, 1.203, 23.208], [5.102, 6.448, 23.59], [2.338, 10.136, 18.036], [-0.194, 4.705, 21.618], [4.966, 1.052, 19.44], [8.43, 10.033, 16.43], [9.111, 4.177, 14.07], [-0.141, 2.956, 23.575], [1.991, 3.072, 17.871], [5.847, 2.907, 19.688], [3.805, 4.704, 23.211], [5.101, 9.952, 23.58], [10.117, 4.507, 15.949], [1.049, 6.45, 20.055], [2.34, 1.204, 21.813], [9.224, 9.643, 19.341], [3.805, 8.203, 23.211], [4.026, 6.663, 18.821], [9.323, 6.834, 18.894], [10.206, 1.06, 19.511], [2.336, 4.708, 21.815], [-0.142, 6.454, 23.576], [7.623, 10.06, 18.219], [-0.189, 1.209, 21.617], [3.806, 1.202, 23.21], [0.64, 4.736, 17.792], [0.538, 2.931, 19.786], [7.588, 1.202, 21.822], [7.541, 6.219, 18.168], [2.659, 2.955, 23.626], [2.659, 6.457, 23.63], [4.416, 0.586, 11.45], [6.911, 4.963, 14.741], [9.958, 2.684, 12.058], [7.148, 6.399, 13.128], [10.105, 1.226, 15.74], [2.59, 4.429, 10.705], [8.412, 6.031, 16.353], [1.972, 2.167, 11.96], [6.717, 0.786, 15.166], [3.905, 9.618, 19.174], [6.046, 2.907, 15.976], [2.956, 6.7, 14.919], [10.096, 6.532, 12.771], [9.914, 7.963, 16.069], [4.708, 0.289, 14.142], [0.538, 6.11, 15.212]]}, "run_times": ["melt and quench of 2 cells with the learned potential PET-MAD, 64 runs (160 atoms): 1,966 to 6,242 s each on 4 vCPUs (AMD EPYC, Intel Xeon).", "r²SCAN relaxation, 128 runs (160 atoms): 118 to 1,112 s each on 16 vCPUs (AMD EPYC, Intel Xeon).", "HSE06 single point, 4 runs (160 atoms): 519 to 1,405 s each on 16 vCPUs (AMD EPYC, Intel Xeon)."]}